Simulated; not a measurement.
{"formula": "AgTe2F9", "space_group": "P-1", "property": "refractive index and optical absorption", "method": {"name": "r²SCAN by independent particles, moved to HSE06's gap, without excitons, local fields, phonons or spin–orbit coupling", "program": "dft", "known_error": "In our tests on 54 crystals with direct gaps over 1.2 eV, it missed the refractive index measured below the gap by 3% on average, while Abbe numbers were about a quarter too high, and absorption near the edge was often only half the measured."}, "notes": ["Local fields would lower the index and the absorption most for light polarised perpendicular to its layers. In our tests on four layered semiconductors, that index less the one within the layers was 0.2 to 0.6 too high, so a large birefringence may be half the real one, and a small one many times too small or of the wrong sign. If p, d or f levels of Te form a band edge, spin–orbit coupling mixes them, which can brighten a weak or forbidden transition, though not one that parity forbids.", "The onsets rest on HSE06's gap, which is too narrow in such halides, and leave out excitons, which lower a real edge and so take back part of that error. In our tests on five, that gap lay from 1.5 eV under the measured edge of absorption to 0.3 above it.", "Coordinates of k are in the reciprocal axes of the conventional cell.", "The remaining notes are on the crystal's structure and ground state.", "r²SCAN puts Cu's and Ag's filled d levels too high, so such a compound's gap is typically 1 to 2 eV too narrow, and can close.", "With spin–orbit coupling a gap in r²SCAN is usually too narrow, so it needn't be nearer the real one than the gap without."], "caution": "Some of these results are doubtful; see the notes after them.", "structure": {"cell": {"a": 4.638, "b": 9.09, "c": 9.272, "alpha": 110.75, "beta": 95.39, "gamma": 97.08}, "sites": [["Ag", "2i", 0.1264, 0.2481, 0.0476], ["Te", "2i", 0.1461, 0.424, 0.6968], ["Te", "2i", 0.3837, 0.9634, 0.6948], ["F", "2i", 0.0491, 0.4078, 0.3356], ["F", "2i", 0.1405, 0.5647, 0.1701], ["F", "2i", 0.1617, 0.9642, 0.8689], ["F", "2i", 0.2013, 0.7304, 0.4512], ["F", "2i", 0.2235, 0.2529, 0.7801], ["F", "2i", 0.2763, 0.0513, 0.4203], ["F", "2i", 0.3401, 0.8876, 0.1414], ["F", "2i", 0.3603, 0.5907, 0.8884], ["F", "2i", 0.478, 0.2049, 0.2636]], "relaxed_in": "r²SCAN", "starting_structure": "a guess, made by putting other elements into another crystal's structure, and relaxing or resizing it with learned potentials"}, "values": {"refractive_index_at_long_wavelengths": 1.64, "electronic_permittivity": 2.69, "refractive_index_at_589_nm": 1.66, "refractive_index_at_589_nm_by_polarisation": {"at 23° from a": 1.63, "at 35° from c": 1.65, "at 45° from b": 1.7}, "birefringence_at_long_wavelengths": 0.059, "birefringence_at_589_nm": 0.065, "abbe_number": 44, "onset_of_direct_absorption_at_1_per_μm_eV": 5.53, "onset_above_band_gap_eV": 0.03, "onset_of_direct_absorption_at_10_per_μm_eV": 5.64, "direct_absorption_at_589_nm_per_μm": 0, "efficiency_of_an_ideal_solar_cell_0.5_μm_thick_by_direct_absorption_percent": 0.0}, "ground_state": {"method": "r²SCAN", "program": "dft", "energy_above_hull_meV_per_atom": 0, "magnetic_order": "none"}, "notes_on_the_results": {"notes": ["Every transition is moved up by 1.38 eV, which makes the least direct gap 5.52 eV, as in HSE06. The band gap in HSE06 is 5.50 eV, and without phonons nothing is absorbed between the two.", "The transition across r²SCAN's least direct gap, at a point near k = (0.38, −0.02, 0.36), is weak: its Kane energy 2|p|²/m is 0.03 eV, as a mean over polarisations. The first transition at that point whose mean Kane energy is 1 eV or more lies 1.22 eV higher.", "The polarisations' onsets lie close together: their spread, from where one reaches 1 per μm to where all do, is 0.04 eV.", "Up to 13 eV, the mean ε₂, smoothed by 0.1 eV, has 5 peaks, of which the lowest in energy and the most prominent are 0.89 at 5.8 eV, 2.3 at 7.0 eV, 3.0 at 8.5 eV and 2.4 at 11.5 eV.", "Spin–orbit coupling, which is left out, narrows the least direct gap by 0.22 eV, and may move the onsets by as much."]}, "run_times": {"this_property": ["HSE06 single point with band energies (24 atoms, 16 k-points, bands at 6 k-points): 24 s on 16 vCPUs (AMD EPYC).", "r²SCAN single point with independent-particle optics (24 atoms, 54 k-points, 190 bands, k·p interpolation between the k-points): 37 s on 16 vCPUs (AMD EPYC).", "r²SCAN single point with independent-particle optics (24 atoms, 54 k-points, 1 k-point for the optics, 43 empty bands): 13 s on 16 vCPUs (AMD EPYC).", "Together these used 20 vCPU-minutes."]}}